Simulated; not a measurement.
{"formula": "LiVO2(TeO3)", "space_group": "P2_12_12_1", "property": "point defect", "of": {"defect": "Sb on Te's site"}, "method": {"name": "HSE06 supercell at one k-point, with the atoms held where r²SCAN left them after a search in PBEsol, and corrected for its size", "program": "VASP 6.6.1, with our DFT code for the band gap and the permittivities, and pydefect 0.10.1 for the correction"}, "notes": ["Charges from +1 to −1 were calculated, in a supercell of 64 atoms whose images lie 9.8 Å apart. There, at one mean-value k-point, away from Γ, VASP relaxed eight defect structures with PBEsol, and then, with r²SCAN, the best at each charge that the defect held. A relaxation stops, often at its first step in the second functional, once it is predicted to gain under 4 meV more in the first or 8 meV in the second, and that gain is counted. One that runs out of steps may have up to 50 meV left. The size correction (after Kumagai and Oba) uses a static permittivity of 11 to 21 by axis.", "VASP then ran HSE06 on four of the defect's structures and on the perfect cell, with the atoms held. Those are the states that were stable in r²SCAN or might become so, and the hybrid hasn't tested any other charge. The valence-band top is the perfect cell's highest level, moved by r²SCAN's step from its k-point to the true top, and the gap of 4.0 eV is HSE06's by our DFT code. These values leave out spin–orbit coupling, which hardly changes the ground state's gap.", "Only the nearest neighbours are listed, so longer bonds may be left out.", "In such a compound of V, HSE06's gap may be too wide as well as too narrow, and the levels' depths err with it.", "The remaining notes are on the crystal's structure and ground state.", "In a chromate or an alkali metal's vanadate, the gap in r²SCAN can be too wide, as four were by 15 to 23% in our tests."], "caution": "Some of these results are doubtful; see the notes after them.", "structure": {"cell": {"a": 5.132, "b": 8.331, "c": 9.577}, "sites": [["Li", "4a", 0.037, 0.1195, 0.0262], ["V", "4a", 0.0419, 0.4767, 0.1482], ["Te", "4a", 0.037, 0.1845, 0.6466], ["O", "4a", 0.1589, 0.508, 0.3094], ["O", "4a", 0.1647, 0.0238, 0.5312], ["O", "4a", 0.1843, 0.6758, 0.0811], ["O", "4a", 0.2156, 0.1006, 0.8077], ["O", "4a", 0.2124, 0.3244, 0.0897]], "relaxed_in": "r²SCAN", "starting_structure": "a calculated one from the Materials Project"}, "values": {"host_band_gap_eV": 4.02, "stable_charges": [1, -1], "transition_levels": [{"charges": "+1/-1", "above_valence_band_eV": 1.85, "below_conduction_band_eV": 2.17}]}, "ground_state": {"method": "r²SCAN", "program": "our DFT code", "energy_above_hull_meV_per_atom": 0, "magnetic_order": "none"}, "notes_on_the_results": {"notes": ["As the Fermi level rises through the gap, the defect's charge goes from +1 to −1. (+1/−1) lies 1.85 eV above the valence-band top and 2.17 eV below the conduction-band bottom. It takes more than one electron at once (negative U), and there the charge 0 lies 0.27 eV higher.", "Counting from the valence-band top, the study from r²SCAN's energies, in the same gap, has (+1/−1) at 1.73 eV.", "At a charge of −1, it has 3 O at 1.95 to 2.05 Å, where Te had 3 O at 1.86 to 1.95 Å. At a charge of +1, it has 5 O at 1.88 to 2.10 Å, where Te had 3 O at 1.86 to 1.95 Å, and lies 0.3 Å off the site.", "At a charge of +1, HSE06 leaves a force of 0.7 eV/Å, net of any in the perfect cell, on an atom, so that state might gain up to some tenths of an eV by relaxing.", "The remaining notes are on the crystal's structure and ground state.", "Learned potentials relaxed some other structures of this formula and put them higher, and DFT didn't calculate them, so one may still be lower."], "on_the_method": {"known_error": "Twenty donors' levels were 0.13 eV from measured ones on average, but the eight deeper than 0.1 eV were 0.3 off and the worst 1.2."}}, "run_times": {"this_property": ["Our DFT code, r²SCAN single point (32 atoms, 24 k-points): 14 s on 4 vCPUs (Intel Xeon).", "Our DFT code, HSE06 single point (32 atoms, 45 k-points): 3.2 min on 16 vCPUs (Intel Xeon).", "Our DFT code, r²SCAN single point with band energies (32 atoms, 54 k-points, bands at 4 k-points): 7 s on 16 vCPUs (AMD EPYC).", "Our DFT code, r²SCAN DFPT Γ-point phonons, permittivity and Born charges with their ground state (32 atoms, 24 k-points, further k-points of its own for the field's response): 2.3 min on 16 vCPUs (Intel Xeon).", "pydefect, finite-size charge corrections, 17 runs: 2 to 4 s each on 4 vCPUs (AMD EPYC), summing to 46 s.", "Its runs, timed or not, include those on the perfect crystal, and the semilocal search for the defect's structures."]}}